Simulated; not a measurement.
{"formula": "SrSnF6", "space_group": "R-3m", "property": "effective masses", "method": {"name": "r²SCAN without spin–orbit coupling or phonons, as the bare bands' conductivity masses, averaged over each edge's carriers at 300 K", "program": "The DFT code and BoltzTraP2 26.3.1", "known_error": "In our tests against HSE06 with spin–orbit coupling, r²SCAN's mean masses were 8% off for the electrons of 12 semiconductors and 13% off for the holes of nine, which were mostly too light."}, "notes": ["A carrier's mass is the harmonic mean over directions.", "The distance to the next band is the least at one k-point, among the states within 0.1 eV of the edge.", "The remaining notes are on the crystal's structure and ground state.", "The gap of a halide in r²SCAN is typically 25 to 35% too narrow, by our tests."], "caution": "The crystal's structure or ground state is in some doubt; see the notes after the results.", "values": {"electron_mass_mₑ": 0.61, "electron_masses_by_direction_mₑ": {"in the ab plane": 0.64, "along c": 0.55}, "electron_density_of_states_mass_mₑ": 0.6, "effective_density_of_conduction_states_at_300_K_per_cm3": 1.2e+19, "conduction_bottom_at": "Γ", "distance_to_the_next_conduction_band_eV": 4.83, "hole_mass_mₑ": 2.8, "hole_masses_by_direction_mₑ": {"in the ab plane": 2.0, "along c": 13}, "hole_density_of_states_mass_mₑ": 3.6, "effective_density_of_valence_states_at_300_K_per_cm3": 1.7e+20, "valence_top_at": "Γ", "distance_to_the_next_valence_band_eV": 0.48}, "structure": {"cell": {"a": 7.26, "c": 7.224}, "sites": [["Sr", "3a", 0, 0, 0], ["Sn", "3b", 0, 0, 0.5], ["F", "18h", 0.1221, 0.8779, 0.6704]], "relaxed_in": "r²SCAN", "starting_structure": "a calculated one from the Open Quantum Materials Database"}, "ground_state": {"method": "r²SCAN", "program": "dft", "energy_above_hull_meV_per_atom": 23, "magnetic_order": "none"}, "notes_on_the_results": {"notes": ["The remaining notes are on the crystal's structure and ground state.", "The crystal lies 23 meV per atom above another structure of this formula, one from our own calculations in space group P4_2/m."]}, "run_times": {"this_property": ["r²SCAN single point with band energies, 3 runs (8 atoms, 100 k-points): from 9 s (bands at 72 k-points) to 17 s (bands at 213 k-points) on 4 vCPUs (Intel Xeon), summing to 35 s.", "r²SCAN single point with band energies, 2 runs (8 atoms, 100 k-points, bands at 320 k-points): 12 to 15 s each on 16 vCPUs (Intel Xeon).", "BoltzTraP2, band interpolation and Boltzmann transport (8 atoms, 3 bands, 322 irreducible k-points): 6 s on 4 vCPUs (AMD EPYC).", "Together these used 9.9 vCPU-minutes."]}}